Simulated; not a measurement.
{"formula": "BaAl2Sb2O7", "space_group": "R32", "property": "point defect", "of": {"defect": "Sn on Sb's site"}, "method": {"name": "r²SCAN supercell at one k-point, searched from several starting structures in PBEsol, corrected for its size, and set against HSE06's band edges", "program": "VASP 6.6.1, with our DFT code for the band edges and the permittivity, and pydefect 0.10.1 for the correction", "known_error": "Twenty donors' levels were 0.15 eV from measured ones on average, but the seven deeper than 0.1 eV were 0.4 off and the worst 1.4; formation energies were 0.5 eV off for Schottky and Frenkel pairs, nearly all in halides, and a like calculation of neutral oxygen vacancies was 0.8 eV off."}, "notes": ["Charges from +3 to −1 were calculated, in a supercell of 48 atoms whose images lie 10.2 Å apart. There, at one mean-value k-point, away from Γ, VASP relaxed 14 defect structures with PBEsol, and then, with r²SCAN, the best at each charge that the defect held. A relaxation stops, often at its first step in the second functional, once it is predicted to gain under 4 meV more in the first or 8 meV in the second, and that gain is counted. One that runs out of steps may have up to 50 meV left. The size correction (after Kumagai and Oba) uses a static permittivity of 6.3 to 9.1 by axis.", "Only the nearest neighbours are listed, so longer bonds may be left out.", "The remaining notes are on the crystal's structure and ground state.", "The gap in r²SCAN is typically 20 to 30% too narrow, by our tests."], "caution": "Some of these results are doubtful; see the notes after them.", "values": {"stable_charges": null, "transition_levels": null, "formation_energy_with_fermi_level_at_valence_band_top_eV": null, "formation_energy_with_fermi_level_in_mid_gap_eV": null}, "structure": {"cell": {"a": 5.461, "c": 24.014}, "sites": [["Ba", "3a", 0, 0, 0], ["Al", "6c", 0, 0, 0.4286], ["Sb", "6c", 0, 0, 0.2205], ["O", "3b", 0, 0, 0.5], ["O", "18f", -0.0001, 0.5899, 0.0691]], "relaxed_in": "r²SCAN", "starting_structure": "a calculated one from the Materials Project"}, "ground_state": {"method": "r²SCAN", "program": "our DFT code", "energy_above_hull_meV_per_atom": 2, "magnetic_order": "none"}, "notes_on_the_results": {"notes": ["The band edges are HSE06's, by our DFT code, 4.4 eV apart. Aligned by the mean electrostatic potential, HSE06's valence-band top lies 0.46 eV below r²SCAN's, and its conduction-band bottom 0.22 eV above r²SCAN's, whose gap is 3.76 eV with the supercell's settings. These values leave out spin–orbit coupling, which hardly changes the ground state's gap. Unless it is said below, a deep level stays put while those edges move, so its depth changes by that edge's shift.", "The defect's levels aren't settled, since at a charge of +3, +2 and +1 the whole cell rearranged. Started from the same rearrangement, the perfect supercell gains nothing that matters in PBEsol, so the rearrangement is the defect's own, and reaches too far for this cell.", "The study goes on without counting those runs of the defect, so none of the numbers below is settled. That leaves no calculated state at a charge of +3 and +2, though one there may be stable. It may lie far lower, so any formation energy below may be far too high, and any charge beyond those that were calculated is a guess. As the Fermi level rises through the gap, the defect's charge goes from 0 to −1. (0/−1) lies 1.88 eV above the valence-band top and 2.56 eV below the conduction-band bottom. A missing state could only deepen the acceptor level.", "At a charge of −1, it has 3 O at 2.06 Å, where Sb had 3 O at 1.96 Å. At a charge of 0, with one unpaired electron and 43% of the atoms' spin on one Sn, it has 3 O at 1.99 Å, where Sb had 3 O at 1.96 Å.", "Formation energy, not settled: 1.68 eV with the Fermi level in mid-gap (2.02 eV at the valence-band top and −0.55 eV at the conduction-band bottom), under the conditions of growth that favour the defect most, with chemical potentials, counted from the elements at 0 K, of −0.85 eV for Sn and 0.00 eV for Sb, in equilibrium with elemental Sb, solid BaAl₂O₄ from the Materials Project, solid Ba₂Sb₂O₅ from the Materials Project, solid BaAl₄Sb₂O₁₂ from the Materials Project and solid BaSnO₃ from the Materials Project. Where the energy is below zero, the defect would form until it had moved the Fermi level. These energies put the crystal 2 meV per atom above its competing phases of other formulas, which is within the functional's error, so it is taken as level with them, which narrows the chemical potentials' range or fixes them.", "At a charge of 0 the defect can capture an electron from the conduction-band bottom, which frees 2.56 eV. Its luminescence isn't settled, since its levels aren't, so these numbers are only for information. The atoms then move, by 5.5 amu^½ Å in mass-weighted distance, and give 0.99 eV to phonons, so the emission peaks at 1.58 eV. Of that relaxation, 0.44 eV is the correction for the cell's size, mostly for the ions' polarisation beyond it. The motion and its forces are only those within the cell. By the forces that set off that motion, the phonons' mean energy is 56 meV, and so the Huang–Rhys factor is 18. That makes the band 0.55 eV wide at half its height in the cold, and 0.62 eV at 300 K. The two states' parabolas cross 0.63 eV up, which is the classical barrier to capture without light. Any error in HSE06's gap passes into these energies.", "At a charge of +3, +2 and +1 at least one starting structure didn't settle, or rearranged the whole cell, and is left out.", "These further numbers aren't settled. States at a charge of +3, +2 and +1 aren't counted, since the whole cell rearranged. If they are counted, then by r²SCAN's own states, at +3, +2, +1, 0 and −1, (+3/+1) lies 0.58 eV above the valence-band top, (+1/−1) lies 1.91 eV above the valence-band top and the uncounted state at a charge of +2 misses being stable by 4.40 eV."]}, "run_times": {"this_property": ["Our DFT code, r²SCAN single point (12 atoms, 49 k-points): 8 s on 4 vCPUs (AMD EPYC).", "Our DFT code, HSE06 single point with band energies (12 atoms, 36 k-points, bands at 2 k-points): 34 s on 16 vCPUs (AMD EPYC).", "Our DFT code, r²SCAN single point with band energies (12 atoms, 108 k-points, bands at 4 k-points): 12 s on 4 vCPUs (AMD EPYC).", "Our DFT code, r²SCAN DFPT Γ-point phonons, permittivity and Born charges with their ground state (12 atoms, 49 k-points, further k-points of its own for the field's response): 14 s on 16 vCPUs (AMD EPYC).", "pydefect, finite-size charge corrections, 18 runs: 2 to 3 s each on 4 vCPUs, summing to 44 s.", "Its runs, timed or not, include those on the perfect crystal, and any on an element, but not those behind its hull of competing phases."]}}